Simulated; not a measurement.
{"formula": "RbCoNpN3", "space_group": "P-1", "property": "orbital make-up of the electronic states", "method": {"name": "r²SCAN, with Löwdin's projections of the states", "program": "our DFT code", "known_error": "In our tests on 61 crystals, our DFT code and VASP agreed within 0.05 eV on a centre and 1 point on a share nine times in ten, but another choice of orbitals often changes a share by 10 to 60% of itself, and typically moves a centre by 0.1 eV, or by 0.3 for an early metal's d and 0.7 for a metal's p."}, "notes": ["Our DFT code projects the states on free atoms' orbitals, made orthogonal by Löwdin's method, and our own script averages over energy, so counts and shares are approximate.", "A shell's centre is the mean energy of the middle 80% of its filled states, over all its element's atoms, and its marks are the means around their 10% and 90% points. Its count includes its share of the bonds, so a formally empty shell has one too.", "What a shell has below the lowest energy that is counted, as in the 2s bands of N, O and F, is left out, so its count can be short.", "Energies are from the valence-band top, and states are counted down to −12 eV, or −17 for Rb 4p. A shell may have gaps between its marks, so its centre is a mean and needn't be a level. Weight in a distant band can pull a mark far out, and the centre too.", "In reality the 5f states of Np are much changed by spin–orbit coupling and by correlation, which are left out, so their figures are only a rough guide.", "The shares of the highest filled and the lowest empty state are means over any states that are degenerate with them. Those within 0.3 eV can differ, since a flatter band nearby can outweigh that state.", "The rest of the states lies in shells that aren't named, such as most elements' outer s, or in no orbital, as between the atoms. Most metals' empty p shells aren't projected on, so their neighbours' counts and shares take in part of that weight.", "The d shell of Np is wide enough to take in part of the neighbours' states, so its weight in the filled states can be too high.", "These states are calculated without spin–orbit coupling, which would split Rb 4p.", "The remaining notes are on the crystal's structure and ground state.", "A partly filled 5f shell has several states in r²SCAN, and a calculation can end in one that is up to 0.1 eV per atom above the lowest, with another gap and another ranking of the magnetic orders. An order of the 5f electrons can distort a crystal far more here than it really does: in our tests it strained a cubic one by 3.5%.", "The ground state's moments on neptunium are the spins alone, without the orbital moments that spin–orbit coupling brings. The real moments on neptunium, and their order, may be quite different, or they may vanish.", "r²SCAN puts the filled 5f levels of neptunium too high and the empty ones too low, so the real gap may be much wider than r²SCAN's.", "r²SCAN can choose the wrong magnetic order, or give one to a crystal that really has none.", "r²SCAN puts the magnetic metals Cr, Fe and Co too low in energy beside many of their compounds, so this crystal's energy above the hull may be too high."], "caution": "The crystal's structure or ground state is in some doubt; see the notes after the results.", "structure": {"cell": {"a": 3.468, "b": 7.887, "c": 8.205, "alpha": 72.43, "beta": 89.39, "gamma": 87.16}, "sites": [["Rb", "2i", 0.2347, 0.2035, 0.2663], ["Co", "2i", 0.2418, 0.0727, 0.9034], ["Np", "2i", 0.2671, 0.6669, 0.3433], ["N", "2i", 0.1959, 0.1647, 0.6584], ["N", "2i", 0.2683, 0.8489, 0.0596], ["N", "2i", 0.2868, 0.5121, 0.6371]], "relaxed_in": "r²SCAN", "starting_structure": "a calculated one from the Alexandria database"}, "values": {"filled_shells": {"Rb 4p": {"electrons_per_atom": 6.0, "centre_eV": -12.28, "lower_mark_eV": -12.8, "upper_mark_eV": -11.9}, "Co 3d": {"electrons_per_atom": 7.4, "centre_eV": -2.86, "lower_mark_eV": -5.8, "upper_mark_eV": -0.7}, "Np 6d": {"electrons_per_atom": 1.8, "centre_eV": -4.04, "lower_mark_eV": -6.0, "upper_mark_eV": -2.1}, "Np 5f": {"electrons_per_atom": 3.9, "centre_eV": -1.77, "lower_mark_eV": -3.7, "upper_mark_eV": -0.6}, "N 2p": {"electrons_per_atom": 3.9, "centre_eV": -3.85, "lower_mark_eV": -5.9, "upper_mark_eV": -1.8}}, "shares_within_0.3_eV_of_the_valence_band_top_percent": {"Co 3d": 56, "Np 5f": 21, "N 2p": 16, "Np 6d": 2, "the rest": 4}, "shares_within_0.3_eV_of_the_conduction_band_bottom_percent": {"Co 3d": 40, "Np 5f": 29, "N 2p": 24, "Np 6d": 2, "the rest": 5}, "shares_of_the_highest_filled_state_percent": {"Co 3d": 57, "Np 5f": 20, "N 2p": 17, "Np 6d": 3, "the rest": 3}, "shares_of_the_lowest_empty_state_percent": {"Co 3d": 33, "Np 5f": 31, "N 2p": 27, "Np 6d": 1, "the rest": 7}}, "ground_state": {"method": "r²SCAN", "program": "our DFT code", "energy_above_hull_meV_per_atom": 42, "magnetic_order": "antiferromagnetic"}, "notes_on_the_results": {"notes": ["The highest energy at which Rb 4p holds most of the states is −11.82 eV, with no empty range between that and the next filled states.", "The remaining notes are on the crystal's structure and ground state.", "The crystal's relaxation began in space group P2_1/m with 12 atoms in the primitive cell, and didn't keep that symmetry.", "Against the structure on which the magnetic orders were first compared, the lowest one's relaxation strains the crystal by up to 2.8% and shifts atoms by up to 0.19 Å."]}, "run_times": {"this_property": ["Our DFT code, r²SCAN single point with density of states (24 atoms, 80 k-points, 504-point k-mesh for the density of states, spin-polarised): 10 min on 16 vCPUs (Intel Xeon)."]}}